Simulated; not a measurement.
{"formula": "K4Nb2Si8O23", "space_group": "P-1", "property": "effective masses", "method": {"name": "r²SCAN without spin–orbit coupling or phonons, as the bare bands' conductivity masses, averaged over each edge's carriers at 300 K", "program": "The DFT code and BoltzTraP2 26.3.1"}, "notes": ["A carrier's mass is the harmonic mean over directions.", "The distance to the next band is the least at one k-point, among the states within 0.1 eV of the edge.", "A density-of-states mass gives the effective density of states at 300 K, and can lie under the conductivity mass where a band isn't parabolic.", "Values are capped at 50 mₑ. A heavier mass is only rough, and the interpolation's noise can make it far too light.", "Coordinates of k are in the reciprocal axes of the conventional cell.", "The remaining notes are on the crystal's structure and ground state.", "In a wide-gap oxide of Ti, V, Nb, Ta, Mo or W, the gap in r²SCAN is typically 0 to 15% below the measured edge of absorption, by our tests."], "caution": "Some of these results are doubtful; see the notes after them.", "values": {"electron_mass_mₑ": 23, "electron_masses_by_direction_mₑ": {"at 8° from [1−10]": 12, "at 4° from c": 20, "at 12° from [110]": "over 50"}, "electron_density_of_states_mass_mₑ": 16, "effective_density_of_conduction_states_at_300_K_per_cm3": 1.7e+21, "conduction_bottom_at": "zone-boundary point k = (0, 0.5, 0)", "distance_to_the_next_conduction_band_eV": 0.05, "hole_mass_mₑ": 17, "hole_masses_by_direction_mₑ": {"at 7° from b": 8.0, "at 17° from [101]": 28, "at 18° from [10−1]": "over 50"}, "hole_density_of_states_mass_mₑ": 12, "effective_density_of_valence_states_at_300_K_per_cm3": 1e+21, "valence_top_at": "zone-boundary point k = (0, 0.5, 0)", "distance_to_the_next_valence_band_eV": 0.02}, "structure": {"cell": {"a": 6.751, "b": 7.84, "c": 10.969, "alpha": 76.22, "beta": 89.83, "gamma": 72.34}, "sites": [["K", "2i", 0.2768, 0.2503, 0.4737], ["K", "2i", 0.3285, 0.1802, 0.1433], ["Nb", "2i", 0.2145, 0.7838, 0.6989], ["Si", "2i", 0.0188, 0.4077, 0.7822], ["Si", "2i", 0.1782, 0.8045, 0.0134], ["Si", "2i", 0.1746, 0.7968, 0.3801], ["Si", "2i", 0.4773, 0.3234, 0.7705], ["O", "1a", 0, 0, 0], ["O", "2i", 0.0042, 0.3792, 0.2521], ["O", "2i", 0.0497, 0.0079, 0.3114], ["O", "2i", 0.0964, 0.648, 0.3263], ["O", "2i", 0.0808, 0.6442, 0.0831], ["O", "2i", 0.1515, 0.7511, 0.5284], ["O", "2i", 0.2588, 0.7777, 0.8813], ["O", "2i", 0.2611, 0.2752, 0.795], ["O", "2i", 0.372, 0.8019, 0.1032], ["O", "2i", 0.3861, 0.9114, 0.643], ["O", "2i", 0.4205, 0.7583, 0.3475], ["O", "2i", 0.4451, 0.5392, 0.7419]], "relaxed_in": "r²SCAN", "starting_structure": "a calculated one from the Materials Project"}, "ground_state": {"method": "r²SCAN", "program": "dft", "energy_above_hull_meV_per_atom": 0, "magnetic_order": "none"}, "notes_on_the_results": {"notes": ["Electrons, whose edge lies at the zone-boundary point k = (0, 0.5, 0): 12.3 mₑ at 8° from [1−10], 19.5 at 4° from c and 3200 at 12° from [110], with a harmonic mean of 22.6. Their density-of-states mass, with all bands and valleys, is 16.3 mₑ. At the edge's own wavevector, the next band lies 0.12 eV higher. Among the states within 0.1 eV of the edge, that vertical distance falls to about 0.05 eV.", "Holes, whose edge lies at the zone-boundary point k = (0, 0.5, 0): 7.99 mₑ at 7° from b, 27.9 at 17° from [101] and 55 at 18° from [10−1], with a harmonic mean of 16.7. Their density-of-states mass, with all bands and valleys, is 11.7 mₑ. At the edge's own wavevector, the next band lies 0.20 eV lower. Among the states within 0.1 eV of the edge, that vertical distance falls to about 0.02 eV."], "on_the_method": {"known_error": "We have no test on bands as narrow as its electrons' and holes', whose masses depend strongly on the functional, and whose real carriers often hop as small polarons."}}, "run_times": {"this_property": ["r²SCAN single point with band energies, 6 runs (37 atoms, 24 k-points): from 12 s (bands at 2 k-points) to 56 s (bands at 320 k-points) on 16 vCPUs (AMD EPYC), summing to 3.3 min.", "BoltzTraP2, band interpolation and Boltzmann transport (37 atoms, 10 bands, 332 irreducible k-points): 6 s on 4 vCPUs (Intel Xeon).", "Together these used 53 vCPU-minutes."]}}